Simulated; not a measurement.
{"film": "amorphous InGaZnO₄ (cooled at 3 K/ps)", "defect": "an oxygen vacancy", "method": "Plane-wave PAW DFT in VASP 6.6.1, with the potentials In_d, Ga_d_GW, Zn, O and H, at 450 eV, in a periodic amorphous cell of about 72 metal atoms, made self-consistent at the one k-point (¼, ¼, ¼). Each run begins with a rough one in PBEsol, which in a charged cell gives a BRMIX warning, as it starts from neutral atoms. Every run is a single point at a structure that r²SCAN relaxed in our DFT code, in a cell that a learned potential had quenched. A defect's structure is a minimum from a search about one site. It needn't be the lowest there, nor its charge the stable one. The cell has one defect for about 100 O, and a uniform background cancels any charge. Its O are matched to the perfect film's by the least movement, which also names any vacant site, and a distance from the defect is from the nearest of that site and its H. r²SCAN and LAK are meta-GGAs, and HSE06 is a screened hybrid. A shift is a core electron's binding energy, as XPS sees it, less its element's mean in the perfect cell. An initial-state shift has no hole, and is that of the depth of r²SCAN's 1s level, for the metals too. A shift with the hole comes from the cost in total energy of taking an electron from one atom's O 1s, In 3d, Ga 2p or Zn 2p shell and out of the cell, while the valence electrons relax, without spin, and the atoms and the other core electrons are held. That cost less the 1s level's depth is set against its mean over eight O, or two atoms of that metal, drawn at random from the perfect cell, and the difference is added to the initial-state shift. A defect's cell is aligned with the perfect one on the levels of the half of the atoms that lie furthest from the defect. The atoms described are any hydroxyl's O, the nearest metal to any H on metal and, where electrons are trapped, the nearby metal or pair of metals whose spheres gain most s electrons in r²SCAN. Beside an H, those must also match the metals that hold the electrons in our DFT code. If that leaves no O or no metal, the most changed one is added, which is that within 4 Å whose 1s level the defect moves most, up or down. In, Ga and Zn count as bonded to O within 2.65, 2.35 and 2.5 Å, and to H within 2.45, 2.2 and 2.25, and H to O within 1.3.", "film's_making": "The film is modelled by 8 cubic, periodic and stoichiometric cells of 168 atoms, with no surface and no hydrogen of their own. A learned potential cooled each from a melt, at 3 K/ps from 1,900 to 700 K, at no pressure. r²SCAN relaxed the cells to zero pressure, though a cube keeps a shear stress of about 1 GPa, and aged them: it put a vacancy (neutral, and +2) or a proton at each O, or a hydride beside each metal atom, relaxed, undid that and relaxed again, and kept any form that was over 0.04 eV lower with no O–O or metal–metal bond. A wider search can still find lower ones. A sputtered or ALD film isn't made so, and its structure may differ.", "known_errors": "An initial-state shift can have the wrong sign beside a defect: in our first 450 or so defects, r²SCAN's hole added 0.4 to 1.0 eV at a hydroxyl, and took 0.3 to 1.0 eV from a metal with trapped electrons, 0.2 ± 0.1 from a hydride's metal and 0.1 ± 0.2 from an O beside a vacancy. Beside a charged defect that was alone, with no free carriers, the shifts would be roughly 0.2 eV higher for each positive charge and lower for each negative one, which can be 100% of them, and that isn't added. The few drawn atoms leave the zero of the shifts with a hole unsure by about 0.04 eV, or 8% of a shift of 0.5 eV. In five defects' cells, a cutoff of 600 eV or four k-points moved r²SCAN's shifts by at most 0.01 eV, or 2% of their mean size. Between gases, such shifts were within about 5% of those of PySCF with all electrons, though each metal had only two or three gases. No larger cell was tried, and no second code has repeated a film.", "lab_check": "Against hydroxyls' measured O 1s shifts in eight crystalline hydroxides and oxyhydroxides, r²SCAN's were 14% (0.16 eV) off on average, mostly too small, which passes our bar of 25%. LAK's and HSE06's were 12% off. In amorphous InGaZnO₄, ZnGa₂O₄ and ZnAl₂O₄, seven separations of O 1s from a metal's line, less the same in that metal's own oxide, were 92% (0.23 eV) off in r²SCAN, which misses that bar, though the sources themselves scatter by 0.1 to 0.3 eV. The shifts of metal–metal bonds in GaSe and InSe had the right sign and were 33% too small, but are too few for a test. No shift at a vacancy or a hydride was checked.", "series": "XPS shifts: oxygen vacancies in amorphous InGaZnO₄ (cooled at 3 K/ps)", "cell": {"name": "cell 3, site 115, from a later search", "atoms_with_no_defect": "In24 Ga24 Zn24 O96", "side_Å": 12.85, "film's_density_g/cm³": 5.88}, "charge": "+2", "metals_about_the_vacant_site_in_the_perfect_film": "GaZn2", "atoms_within_4_Å_of_the_defect_or_described_below,_by_their_numbers_in_this_cell,_xyz_in_Å": "the vacant site: 0.00 0.00 0.00; Zn 50: 1.68 0.38 -1.15; O 163: 0.52 1.92 -0.75; Ga 38: -0.55 1.90 0.78; O 79: -1.23 -1.61 -1.37; O 157: -2.18 1.15 0.26; O 138: 0.92 1.51 1.81; O 85: 2.70 -0.19 0.47; Zn 66: -1.55 -2.39 0.35; In 18: -2.42 0.09 -1.59; Ga 25: 1.72 0.00 2.54; O 165: -0.80 0.55 -2.94; Ga 32: -0.08 -1.43 -2.83; O 113: -2.24 -1.41 1.89; O 153: 1.69 -0.90 -2.65; O 86: 1.65 -1.87 2.33; Ga 40: 2.85 -2.00 0.92; In 21: -0.21 2.62 -2.55; O 119: -0.23 -3.76 0.44; O 128: 0.30 -0.01 3.83; Zn 62: -3.66 -0.23 1.19; O 144: -1.57 3.21 1.72", "about_this_form": ["The film doesn't go back once this defect is undone, so its changes include a lasting rearrangement."], "atoms": [{"line": "O 1s of atom 165", "is": "the most changed O within 4 Å", "neighbours_(and_how_many_O_each_metal_has)": "Ga at 2.11 Å (5 O), In at 2.16 Å (5 O), In at 2.18 Å (5 O), In at 2.20 Å (6 O)", "from_the_defect_Å": 3.09, "in_the_perfect_film": "Ga at 1.90 Å (4 O), In at 2.18 Å (5 O), In at 2.27 Å (6 O), In at 2.27 Å (5 O)", "moved_from_there_Å": 0.14, "initial-state_shift_in_r²SCAN_eV": -0.12, "of_which_the_change_from_the_perfect_film_eV": -0.55, "shift_with_the_hole_eV": {"r²SCAN": -0.42, "LAK": -0.43, "HSE06": -0.42}}, {"line": "Ga 2p of atom 38", "is": "the most changed metal within 4 Å", "neighbours": "O at 1.83, 1.86, 1.88 and 1.91 Å; nearest metal Ga at 2.84 Å", "from_the_defect_Å": 2.13, "in_the_perfect_film": "O at 1.87, 1.90, 1.93, 1.97 and 2.09 Å; nearest metal Ga at 2.92 Å", "moved_from_there_Å": 0.21, "initial-state_shift_in_r²SCAN_eV": 0.54, "of_which_the_change_from_the_perfect_film_eV": 0.56, "shift_with_the_hole_eV": {"r²SCAN": 0.47, "LAK": 0.5, "HSE06": 0.53}}], "other_atoms_within_4_Å": {"columns": "the atom (and its neighbours), its distance from the defect in Å, its initial-state shift in r²SCAN, and the change in that from the perfect film, in eV", "rows": ["Zn 50 (4 O) 2.07 0.24 -0.03", "O 163 (InGaZn) 2.12 0.28 0.30", "O 79 (InGaZn, was In2GaZn) 2.44 -0.27 -0.24", "O 157 (InGa2Zn) 2.48 0.44 0.29", "O 138 (Ga2Zn, was InGa2Zn) 2.53 0.20 0.18", "O 85 (Ga2Zn2) 2.75 0.19 0.04", "Zn 66 (4 O) 2.87 0.09 -0.15", "In 18 (5 O) 2.90 -0.24 -0.28", "Ga 25 (5 O) 3.07 -0.10 -0.02", "Ga 32 (5 O, was 4 O) 3.17 -0.30 -0.35", "O 113 (In2Zn2) 3.25 0.33 0.03", "O 153 (InGaZn2) 3.27 -0.08 -0.36", "O 86 (Ga2Zn) 3.41 -0.01 -0.11", "Ga 40 (4 O) 3.60 -0.01 -0.04", "In 21 (5 O) 3.66 -0.03 -0.31", "O 119 (In2Zn) 3.79 -0.14 -0.16", "O 128 (In2Ga) 3.84 -0.28 0.11", "Zn 62 (5 O) 3.85 0.14 -0.04", "O 144 (InGa2) 3.97 0.41 0.39"]}, "initial-state_shifts_in_r²SCAN_of_the_cell's_95_O": {"mean_change_from_the_perfect_film_of_the_12_within_4_Å_eV": -0.01, "greatest_eV": {"here": 1.07, "at_the_same_sites_in_the_perfect_film": 1.07}, "number_over_+0.8_eV": {"here": 2, "at_the_same_sites_in_the_perfect_film": 1}}, "rough_addition_to_the_shifts_beside_the_defect_if_it_were_alone,_with_no_background_or_free_carriers,_as_a_point_charge_in_the_film's_calculated_static_permittivity_eV": 0.41, "mean_seconds_for_one_hole_on_16_vCPUs,_with_the_last_two_starting_from_r²SCAN's_orbitals": {"the start in PBEsol": 197, "r²SCAN": 374, "LAK": 417, "HSE06": 2118}, "run_times": ["r²SCAN ground state, with core levels and field gradients, in VASP, 2 runs (167 to 168 atoms): 554 to 847 s each on 16 vCPUs (AMD EPYC, Intel Xeon).", "single points with a core hole in r²SCAN, then LAK, then HSE06, in VASP, 2 runs (167 atoms): 2,820 to 3,394 s each on 16 vCPUs (AMD EPYC, Intel Xeon).", "LAK ground state, with core levels and field gradients, in VASP (167 atoms): 830 s on 16 vCPUs (AMD EPYC).", "HSE06 ground state, with core levels and field gradients, in VASP (167 atoms): 3,296 s on 16 vCPUs (AMD EPYC)."]}